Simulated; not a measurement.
{"material": "Fm-3m ThGe(100) on Im-3m Fe(100)", "family": "joints between two conductors", "design": {"substrate": "Fe", "film": "ThGe", "fit": 1}, "method": "One abrupt interface between two stoichiometric slabs in vacuum, at 0 K, with the film strained to the substrate. Indices are on the axes of each space group's standard setting. Each crystal was relaxed beforehand in r²SCAN+rVV10 in VASP. The learned potential PET-MAD ranked its faces and endings, and with D3 chose the arrangement, and but for magnetic metals and some other magnets set the film's thinning and inner displacements and each slab's far face, which DFT holds as they are. r²SCAN+rVV10 in our DFT code (PAW, 480 eV, dipole correction) relaxed up to 6 Å on each side of the interface, and the same atoms of each slab alone, for up to three pairs of endings. The values are those of the pair with the highest work of separation less the cost of its two cuts, which is the potential's less what the bare slabs gain in DFT.", "check_against_measurements": {"summary": "The works were compared with published values for 30 pairs. The 6 pairs of solid elements, whose values rest on estimated surface energies, were 0.27 J/m² off (root mean square), but the 24 of a metal on a carbide, nitride or boride, mostly measured as liquid drops and then raised by 28% (the median by which the solid metals' calculated surface energies exceed their liquids' measured surface tensions), were 1.3 J/m² too high on average, and their differences hardly beat predicting none (1.15 against 1.26 J/m²). The work functions of 41 faces, nearly all of elements, were 0.31 eV off, and 0.11 eV too low on average. Works between other compounds, and the distance, are unchecked. About a fifth of the library was added after this comparison: most of its magnets, ordered alloys and semimetals, every crystal of over 24 atoms, and those with Pr, Nd or a noble gas.", "properties": {"work of separation": {"bar": "missed, with an error in a change of 1.18 J/m², against a bar of 0.45 and 1.44 for predicting no change", "least_change_taken_as_resolved": "1.45 J/m²"}, "contact potential": {"bar": "missed, with an error in a change of 0.41 eV, against a bar of 0.30 and 0.82 for predicting no change", "least_change_taken_as_resolved": "0.45 eV"}}}, "warnings": ["Nothing tests how far the two crystals would react in time, or whether this interface could be grown. Other faces, endings or oxygen contents can give very different values."], "substrate": {"formula": "Fe", "space_group": "Im-3m", "lattice_lengths_A": [2.855, 2.855, 2.855], "face": "(100)", "cells_in_the_ending": 1, "outer_planes_before_relaxing": "Fe, Fe at 1.4 Å, Fe at 2.9 Å", "bare_work_function_eV": 3.84}, "film": {"formula": "ThGe", "space_group": "Fm-3m", "lattice_lengths_A": [6.074, 6.074, 6.074], "face": "(100)", "cells_in_the_ending": 1, "outer_planes_before_relaxing": "ThGe, ThGe at 3.0 Å", "on_the_relaxed_bare_face": "each element's outermost atom lies at a depth of 0.0 Å for Ge and 0.1 Å for Th", "note": "The lattice lengths are the unstrained crystal's, and the bare levels the strained film's.", "bare_work_function_eV": 3.83}, "fit": "4 cells of ThGe(100) on 9 of Fe(100), with [01-1] along [001], in 73.4 Å² and 113 atoms; the film is strained by −0.3% and −0.3% in the plane and +0.3% along its normal", "values": {"work_of_separation_J_per_m2": 2.31, "shortest_distance_across_A": 2.4, "contact_potential_eV": -0.01}, "standard_errors": {}, "definitions": {"work_of_separation_J_per_m2": "The energy to part the interface into two relaxed slabs, with the film still strained.", "shortest_distance_across_A": "The shortest distance between an atom of the substrate and one of the film.", "contact_potential_eV": "The film's work function less the substrate's, on the bare faces that join."}, "search": ["the learned potential PET-MAD, with D3's dispersion, relaxed 32 placings, and has a work of separation of 3.50 J/m² for this one", "ThGe ends, before relaxing and in one cell of its face, in ThGe, ThGe at 3.0 Å", "the potential has no spin, and was given Cr in place of Fe", "in the search, ferromagnetic Fe kept its bulk's structure throughout"], "other_endings": [], "bonding": "shortest distance across 2.40 Å (Ge–Fe, the film's atom first); contacts within 1.17 times their covalent radii and 0.7 Å of both atoms' shortest: Ge–Fe 12.3 per nm² at 2.40–2.83 Å, Th–Fe 10.9 per nm² at 2.77–3.24 Å", "structure": {"cell_A": [[8.565, 0.0, 0.0], [0.0, 8.565, 0.0], [0.0, 0.0, 35.84]], "symbols": "Fe Fe Fe Fe Fe Fe Fe Fe Fe Fe Fe Fe Fe Fe Fe Fe Fe Fe Fe Fe Fe Fe Fe Fe Fe Fe Fe Fe Fe Fe Fe Fe Fe Fe Fe Fe Fe Fe Fe Fe Fe Fe Fe Fe Fe Fe Fe Fe Fe Fe Fe Fe Fe Fe Fe Fe Fe Fe Fe Fe Fe Fe Fe Fe Fe Fe Fe Fe Fe Fe Fe Fe Fe Fe Fe Fe Fe Fe Fe Fe Fe Th Ge Th Ge Th Ge Th Ge Th Ge Th Ge Th Ge Th Ge Th Ge Th Ge Th Ge Th Ge Th Ge Th Ge Th Ge Th Ge", "substrate_atoms": 81, "positions_from_the_learned_potential_A": [[0.0, 0.0, 6.53], [1.43, 1.43, 7.96], [0.0, 0.0, 9.39], [1.43, 1.43, 10.82], [0.0, 0.0, 12.24], [1.43, 1.43, 13.67], [0.0, 0.0, 15.1], [1.43, 1.43, 16.52], [0.0, 0.0, 17.95], [0.0, 2.86, 6.53], [1.43, 4.28, 7.96], [0.0, 2.86, 9.39], [1.43, 4.28, 10.82], [0.0, 2.86, 12.24], [1.43, 4.28, 13.67], [0.0, 2.86, 15.1], [1.43, 4.28, 16.52], [0.0, 2.86, 17.95], [0.0, 5.71, 6.53], [1.43, 7.14, 7.96], [0.0, 5.71, 9.39], [1.43, 7.14, 10.82], [0.0, 5.71, 12.24], [1.43, 7.14, 13.67], [0.0, 5.71, 15.1], [1.43, 7.14, 16.52], [0.0, 5.71, 17.95], [2.86, 0.0, 6.53], [4.28, 1.43, 7.96], [2.86, 0.0, 9.39], [4.28, 1.43, 10.82], [2.86, 0.0, 12.24], [4.28, 1.43, 13.67], [2.86, 0.0, 15.1], [4.28, 1.43, 16.52], [2.86, 0.0, 17.95], [2.86, 2.86, 6.53], [4.28, 4.28, 7.96], [2.86, 2.86, 9.39], [4.28, 4.28, 10.82], [2.86, 2.86, 12.24], [4.28, 4.28, 13.67], [2.86, 2.86, 15.1], [4.28, 4.28, 16.52], [2.86, 2.86, 17.95], [2.86, 5.71, 6.53], [4.28, 7.14, 7.96], [2.86, 5.71, 9.39], [4.28, 7.14, 10.82], [2.86, 5.71, 12.24], [4.28, 7.14, 13.67], [2.86, 5.71, 15.1], [4.28, 7.14, 16.52], [2.86, 5.71, 17.95], [5.71, 0.0, 6.53], [7.14, 1.43, 7.96], [5.71, 0.0, 9.39], [7.14, 1.43, 10.82], [5.71, 0.0, 12.24], [7.14, 1.43, 13.67], [5.71, 0.0, 15.1], [7.14, 1.43, 16.52], [5.71, 0.0, 17.95], [5.71, 2.86, 6.53], [7.14, 4.28, 7.96], [5.71, 2.86, 9.39], [7.14, 4.28, 10.82], [5.71, 2.86, 12.24], [7.14, 4.28, 13.67], [5.71, 2.86, 15.1], [7.14, 4.28, 16.52], [5.71, 2.86, 17.95], [5.71, 5.71, 6.53], [7.14, 7.14, 7.96], [5.71, 5.71, 9.39], [7.14, 7.14, 10.82], [5.71, 5.71, 12.24], [7.14, 7.14, 13.67], [5.71, 5.71, 15.1], [7.14, 7.14, 16.52], [5.71, 5.71, 17.95], [0.03, 4.21, 29.14], [6.45, 6.35, 29.31], [6.45, 6.36, 26.18], [0.02, 4.22, 26.2], [0.02, 4.23, 23.16], [6.43, 6.35, 23.18], [6.45, 6.38, 20.25], [0.01, 4.23, 20.03], [4.31, 4.21, 29.14], [2.17, 6.35, 29.31], [2.16, 6.36, 26.18], [4.3, 4.22, 26.2], [4.3, 4.22, 23.22], [2.18, 6.35, 23.18], [2.16, 6.37, 20.25], [4.3, 4.23, 19.54], [0.03, 8.5, 29.14], [6.45, 2.07, 29.31], [6.45, 2.08, 26.18], [0.02, 8.5, 26.2], [0.03, 8.5, 23.23], [6.43, 2.1, 23.18], [6.52, 2.01, 20.25], [0.03, 8.42, 20.32], [4.31, 8.5, 29.14], [2.17, 2.07, 29.31], [2.16, 2.08, 26.18], [4.3, 8.5, 26.2], [4.3, 8.51, 23.16], [2.17, 2.1, 23.18], [2.09, 2.02, 20.24], [4.3, 8.52, 20.03]], "relaxed_positions_A": [[0.0, 0.0, 6.53], [1.43, 1.43, 7.96], [0.0, 0.0, 9.39], [1.43, 1.43, 10.82], [0.0, 0.0, 12.24], [1.4, 1.41, 13.67], [-0.01, 0.02, 15.2], [1.48, 1.42, 16.64], [0.05, -0.06, 18.03], [0.0, 2.86, 6.53], [1.43, 4.28, 7.96], [0.0, 2.86, 9.39], [1.43, 4.28, 10.82], [0.0, 2.86, 12.24], [1.4, 4.27, 13.65], [-0.02, 2.81, 15.15], [1.42, 4.31, 16.42], [0.15, 2.98, 18.0], [0.0, 5.71, 6.53], [1.43, 7.14, 7.96], [0.0, 5.71, 9.39], [1.43, 7.14, 10.82], [0.0, 5.71, 12.24], [1.4, 7.16, 13.66], [-0.01, 5.74, 15.1], [1.44, 7.12, 16.54], [0.17, 5.58, 18.05], [2.86, 0.0, 6.53], [4.28, 1.43, 7.96], [2.86, 0.0, 9.39], [4.28, 1.43, 10.82], [2.86, 0.0, 12.24], [4.29, 1.41, 13.67], [2.82, 0.01, 15.11], [4.25, 1.4, 16.59], [2.99, -0.23, 18.05], [2.86, 2.86, 6.53], [4.28, 4.28, 7.96], [2.86, 2.86, 9.39], [4.28, 4.28, 10.82], [2.86, 2.86, 12.24], [4.29, 4.27, 13.64], [2.83, 2.8, 15.06], [4.27, 4.29, 16.31], [2.87, 3.13, 17.86], [2.86, 5.71, 6.53], [4.28, 7.14, 7.96], [2.86, 5.71, 9.39], [4.28, 7.14, 10.82], [2.86, 5.71, 12.24], [4.29, 7.16, 13.65], [2.82, 5.75, 15.02], [4.27, 7.15, 16.4], [2.96, 5.64, 17.84], [5.71, 0.0, 6.53], [7.14, 1.43, 7.96], [5.71, 0.0, 9.39], [7.14, 1.43, 10.82], [5.71, 0.0, 12.24], [7.15, 1.41, 13.68], [5.75, 0.02, 15.15], [7.11, 1.45, 16.71], [5.59, -0.17, 18.0], [5.71, 2.86, 6.53], [7.14, 4.28, 7.96], [5.71, 2.86, 9.39], [7.14, 4.28, 10.82], [5.71, 2.86, 12.24], [7.15, 4.27, 13.67], [5.75, 2.82, 15.11], [7.16, 4.31, 16.58], [5.5, 3.07, 17.85], [5.71, 5.71, 6.53], [7.14, 7.14, 7.96], [5.71, 5.71, 9.39], [7.14, 7.14, 10.82], [5.71, 5.71, 12.24], [7.15, 7.16, 13.67], [5.76, 5.73, 15.06], [7.14, 7.09, 16.62], [5.45, 5.7, 17.85], [0.12, 4.12, 29.29], [6.55, 6.26, 29.46], [6.54, 6.27, 26.34], [0.12, 4.13, 26.36], [0.12, 4.11, 23.31], [6.53, 6.26, 23.32], [6.59, 6.28, 20.34], [0.12, 4.13, 20.24], [4.41, 4.12, 29.29], [2.27, 6.26, 29.46], [2.26, 6.27, 26.34], [4.4, 4.13, 26.36], [4.41, 4.12, 23.3], [2.27, 6.26, 23.36], [2.24, 6.29, 20.43], [4.36, 4.18, 19.83], [0.12, 8.41, 29.29], [6.55, 1.98, 29.46], [6.54, 1.99, 26.34], [0.12, 8.41, 26.36], [0.11, 8.41, 23.37], [6.53, 1.99, 23.3], [6.58, 1.95, 20.28], [0.13, 8.39, 20.42], [4.41, 8.41, 29.29], [2.27, 1.98, 29.46], [2.26, 1.99, 26.34], [4.4, 8.41, 26.36], [4.41, 8.41, 23.31], [2.27, 1.99, 23.32], [2.25, 1.93, 20.33], [4.4, 8.4, 20.24]], "largest_force_eV_per_A": 0.076}, "run_times": ["structure search with the learned potential PET-MAD and D3 (113 atoms): 100 s on 16 vCPUs (AMD EPYC).", "r²SCAN+rVV10 relaxation of a slab in our DFT code, 5 runs (32 to 113 atoms): 82 to 3,788 s each on 16 vCPUs (AMD EPYC, Intel Xeon).", "r²SCAN+rVV10 single point of a slab in our DFT code (113 atoms): 693 s on 60 vCPUs (Intel Xeon).", "r²SCAN+rVV10 single point of a slab in our DFT code, 2 runs (32 to 81 atoms): 71 to 376 s each on 16 vCPUs (Intel Xeon)."]}